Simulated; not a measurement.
{"formula": "Rh2Ir9Pt", "space_group": "P4/mmm", "property": "plasma frequency and Fermi velocity", "method": {"name": "r²SCAN", "program": "The DFT code and BoltzTraP2 26.3.1", "known_error": "In our tests on 28 metals, its plasma frequencies missed the measured ones by 13% in the median and were mostly too high, most of all in the magnets Fe and FeSn, at 1.7 and 2.6 times the measured."}, "notes": ["BoltzTraP2 interpolated the bands from 14700 irreducible k-points. The sums over the Fermi surface are at 300 K, without spin–orbit coupling. The plasma frequency is Drude's, unscreened. All electrons are taken to have one mean free path λ, which isn't calculated. Correlations that make electrons heavier are left out."], "structure": {"cell": {"a": 3.843, "c": 11.54}, "sites": [["Rh", "2g", 0, 0, 0.3336], ["Ir", "1c", 0.5, 0.5, 0], ["Ir", "2e", 0, 0.5, 0.5], ["Ir", "2h", 0.5, 0.5, 0.3344], ["Ir", "4i", 0, 0.5, 0.1696], ["Pt", "1a", 0, 0, 0]], "relaxed_in": "r²SCAN", "starting_structure": "a calculated one from the Alexandria database"}, "values": {"plasma_frequency_eV": 8.78, "rms_fermi_velocity_1e5_m_per_s": 6.39, "resistivity_times_mean_free_path_1e-16_ohm_m2": 4.36, "lowest_plasma_frequency_eV": 8.49, "highest_plasma_frequency_eV": 8.92, "resistivity_times_mean_free_path_along_best_axis_1e-16_ohm_m2": 4.22, "resistivity_times_mean_free_path_along_worst_axis_1e-16_ohm_m2": 4.68}, "ground_state": {"method": "r²SCAN", "program": "dft", "energy_above_hull_meV_per_atom": 42, "magnetic_order": "none"}, "notes_on_the_results": {"notes": ["The plasma frequency is 8.92 eV in the ab plane and 8.49 along c, with a root mean square of 8.78. On their own k-mesh, these sums have 1.03 states per eV and atom at the Fermi level.", "The resistivity times λ is 4.22 × 10⁻¹⁶ Ω m² in the ab plane and 4.68 along c, with a harmonic mean of 4.36."]}, "run_times": {"this_property": ["r²SCAN single point with band energies (12 atoms, 256 k-points, bands at 56 k-points): 52 s on 4 vCPUs (Intel Xeon).", "r²SCAN single point with band energies, 37 runs (12 atoms, 256 k-points): from 9 s (bands at 126 k-points) to 41 s (bands at 760 k-points) on 16 vCPUs, summing to 12 min.", "BoltzTraP2, band interpolation and Boltzmann transport, 5 runs (12 atoms, 16 bands): from 5 s (56 irreducible k-points) to 38 s (1,944 irreducible k-points) on 4 vCPUs (AMD EPYC), summing to 72 s.", "BoltzTraP2, band interpolation and Boltzmann transport, 2 runs (12 atoms, 16 bands): 2.4 min (5,325 irreducible k-points) and 20 min (14,700 irreducible k-points) on 32 vCPUs.", "Together these used 15 vCPU-hours."]}}